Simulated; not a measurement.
{"formula": "BaSr11Al4O16F4", "space_group": "P422", "property": "elastic stiffness", "method": {"name": "r²SCAN, from the stresses under strains of about 1% with the atoms relaxed, at 0 K", "program": "dft", "known_error": "In our tests of r²SCAN on semiconductors and insulators without moments, the bulk modulus was typically 6% from the measured one (167 crystals), and the shear modulus 4%, mostly too high (57)."}, "notes": ["The constants are the independent ones, in Voigt's notation, with x along a and y in the plane of a and b.", "The first three moduli are a polycrystal's, as Hill's means of Reuss's and Voigt's bounds, and they give the sound speeds and the Debye temperature. The hydrostatic bulk modulus is a single crystal's, in the limit of zero pressure. The minimum conductivity is Cahill's estimate of what vibrations alone would carry in the same solid fully disordered, at high temperature, and isn't the crystal's.", "An elastically stable crystal can still have unstable vibrations.", "The remaining notes are on the crystal's structure and ground state.", "The gap in r²SCAN is typically 20 to 30% too narrow, by our tests."], "values": {"bulk_modulus_GPa": 100, "shear_modulus_GPa": 61.4, "young_modulus_GPa": 153, "poisson_ratio": 0.25, "elastically_stable": true, "elastic_constants_GPa": {"C11": 158, "C12": 63.2, "C13": 65.0, "C33": 205, "C44": 70.5, "C66": 60.2}, "density_g_per_cm3": 4.97, "hydrostatic_bulk_modulus_GPa": 99.4, "bulk_modulus_bounds_GPa": [99.4, 101], "shear_modulus_bounds_GPa": [60.7, 62.1], "universal_anisotropy_index": 0.13, "bulk_over_shear_modulus": 1.63, "young_moduli_along_x_y_z_GPa": [124, 124, 167], "linear_compressibilities_along_x_y_z_per_TPa": [3.79, 3.79, 2.48], "longitudinal_sound_speed_km_per_s": 6.05, "transverse_sound_speed_km_per_s": 3.52, "mean_sound_speed_km_per_s": 3.9, "debye_temperature_K": 478, "minimum_lattice_thermal_conductivity_W_per_m_K": 1.2}, "structure": {"cell": {"a": 6.794, "c": 11.163}, "sites": [["Ba", "1a", 0, 0, 0], ["Sr", "1b", 0, 0, 0.5], ["Sr", "1c", 0.5, 0.5, 0], ["Sr", "1d", 0.5, 0.5, 0.5], ["Sr", "8p", 0.1689, 0.3327, 0.2513], ["Al", "2e", 0.5, 0, 0], ["Al", "2f", 0.5, 0, 0.5], ["O", "8p", 0.1423, 0.3586, 0.6015], ["O", "8p", 0.1447, 0.3625, 0.8972], ["F", "2g", 0, 0, 0.2566], ["F", "2h", 0.5, 0.5, 0.2535]], "relaxed_in": "r²SCAN", "starting_structure": "a calculated one from the Materials Project"}, "ground_state": {"method": "r²SCAN", "program": "dft", "energy_above_hull_meV_per_atom": 1, "magnetic_order": "none"}, "run_times": {"this_property": ["r²SCAN relaxation in a fixed cell for the elastic constants, 5 runs (36 atoms, 36 k-points): from 15 s (2 steps) to 50 s (4 steps) on 16 vCPUs (AMD EPYC), summing to 3.3 min."]}}